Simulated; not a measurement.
{"formula": "Ca5Sb2", "space_group": "C2/c", "property": "relaxed structure and formation energy", "method": {"name": "r²SCAN+rVV10", "program": "dft", "known_error": "On compounds with a large volume per atom in our tests, it missed measured formation enthalpies by 0.06 eV per atom and volumes by 1.7% on average. Its competing phases and elements may have used any of our builds. Put on one zero, their energies agreed within 0.13 meV per atom in nine of ten, but about one magnetic run in fifty ended in another state."}, "notes": ["A learned potential took the relaxation's first steps, and DFT finished it. No distortion of lower symmetry was looked for, except any that an order of spins or orbitals brings, so the crystal may be unstable against one.", "The values with spin–orbit coupling rest on a further run, with no atom moved and the spins started along c. All the others leave it out.", "The hull is built from a list of measured and predicted phases of these elements, in the same method. Most of those were relaxed by a learned potential and then loosely by DFT, which in a few left the potential's cell as it was.", "The states at the Fermi level are averaged over about 0.1 eV.", "A label such as Ca1 counts that element's sites, in the structure's order.", "The formation energy is relative to fcc Ca and rhombohedral Sb.", "Our list of phases has no other structure of this formula, so none was compared."], "caution": "Some of these results are doubtful; see the notes after them.", "structure": {"cell": {"a": 16.762, "b": 6.779, "c": 8.345, "beta": 96.94}, "sites": [["Ca", "4e", 0, 0.113, 0.25], ["Ca", "8f", 0.0923, 0.3731, 0.9249], ["Ca", "8f", 0.2231, 0.0753, 0.3208], ["Sb", "8f", 0.1043, 0.1917, 0.5805]], "relaxed_in": "r²SCAN+rVV10", "before_relaxation": {"source": "a guess, made by putting other elements into a known structure and scaling its cell", "space_group": "C2/c", "cell": {"a": 16.695, "b": 6.945, "c": 8.278, "beta": 97.46}, "sites": [["Ca", "4e", 0, 0.0964, 0.25], ["Ca", "8f", 0.0893, 0.3859, 0.9233], ["Ca", "8f", 0.2205, 0.0787, 0.3203], ["Sb", "8f", 0.1058, 0.1953, 0.5839]]}}, "values": {"formation_energy_eV_per_atom": -0.828, "energy_above_hull_meV_per_atom": 85, "cohesive_energy_eV_per_atom": 3.21, "band_gap_eV": 0.0, "states_at_fermi_level_per_eV_per_atom": 0.43, "unenhanced_sommerfeld_coefficient_mJ_per_K2_per_mol_of_atoms": 1.01, "density_g_per_cm3": 3.13, "volume_Å3_per_atom": 33.62, "magnetic_order": "ferromagnetic", "kind_of_order_is_decided_in_this_method": false, "net_moment_μB_per_formula_unit": 1.97, "formation_energy_with_spin_orbit_eV_per_atom": -0.828, "band_gap_with_spin_orbit_eV": 0.0, "states_at_fermi_level_with_spin_orbit_per_eV_per_atom": 0.43, "dimensions_of_bonding": 3, "is_polar": false, "nearest_neighbours_Å": {"Ca–Sb": 3.13}, "neighbours": {"Ca1": "4 Sb (2 at 3.13 and 2 at 3.15 Å) and 8 Ca (4 at 3.72, 2 at 3.85 and 2 at 4.01 Å)", "Ca2": "4 Sb (3 at 3.16 to 3.51 and 1 at 4.04 Å) and 8 Ca at 3.72 to 4.01 Å", "Ca3": "3 Sb (2 at 3.21 and 1 at 3.31 Å) and 7 Ca at 3.72 to 3.93 Å", "Sb": "9 Ca (8 at 3.13 to 3.51 and 1 at 4.04 Å)"}, "lowest_mixture_of_other_formulas": [{"formula": "Ca2Sb", "space_group": "I4/mmm", "share_of_atoms": 0.857, "formation_energy_eV_per_atom": -1.066, "structure_is_from": "the Materials Project"}, {"formula": "Ca", "share_of_atoms": 0.143}], "energy_above_that_mixture_meV_per_atom": 85}, "notes_on_the_results": {"notes": ["The magnetic order is undecided, since a rougher run with opposed spins, which are slight within the atomic spheres, ended near or below parallel spins and wasn't followed up. DFT often gives a metal weak moments that the real one lacks, so this one's may not be real."]}, "run_times": {"relaxation_and_ground_state": ["The learned potential PET-MAD, first guess at the structure, which DFT may not use (14 atoms): 18 s on 4 vCPUs (AMD EPYC).", "r²SCAN+rVV10 single point (14 atoms, 24 k-points, spin-polarised): 26 s on 4 vCPUs (AMD EPYC).", "r²SCAN+rVV10 single point, 10 runs: from 7 s (14 atoms, 100 k-points, light settings) to 59 s (14 atoms, 100 k-points, spin-polarised, light settings) on 16 vCPUs (AMD EPYC), summing to 4.7 min.", "r²SCAN+rVV10 relaxation, 2 runs (14 atoms, 100 k-points): 18 s (5 steps) and 43 s (spin-polarised, 6 steps) on 16 vCPUs (AMD EPYC).", "r²SCAN+rVV10 single point with band energies, 2 runs (14 atoms, 216 k-points, spin-polarised): 45 s (bands at 20 k-points) and 62 s (bands at 157 k-points) on 16 vCPUs (AMD EPYC).", "r²SCAN+rVV10 single point with density of states (14 atoms, 48 k-points, 384-point k-mesh for the density of states, spin-polarised): 42 s on 16 vCPUs (AMD EPYC).", "r²SCAN+rVV10+SOC single point with density of states (14 atoms, 48 k-points, 384-point k-mesh for the density of states): 2.8 min on 16 vCPUs (AMD EPYC).", "Together these used 3.0 vCPU-hours."]}}